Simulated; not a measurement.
{"formula": "V3Sb", "space_group": "Pm-3n", "property": "orbital make-up of the electronic states", "method": {"name": "r²SCAN, with Löwdin's projections of the states", "program": "our DFT code", "known_error": "In our tests on 61 crystals, our DFT code and VASP agreed within 0.05 eV on a centre and 1 point on a share nine times in ten, but another choice of orbitals often changes a share by 10 to 60% of itself, and typically moves a centre by 0.1 eV, or by 0.3 for an early metal's d and 0.7 for a metal's p."}, "notes": ["Our DFT code projects the states on free atoms' orbitals, made orthogonal by Löwdin's method, and our own script averages over energy, so counts and shares are approximate.", "A shell's centre is the mean energy of the middle 80% of its filled states, over all its element's atoms, and its marks are the means around their 10% and 90% points. Its count includes its share of the bonds, so a formally empty shell has one too.", "Energies are from the Fermi level, and states are counted down to −17 eV. A shell may have gaps between its marks, so its centre is a mean and needn't be a level. Weight in a distant band can pull a mark far out, and the centre too.", "Densities of states are of both spins, and are converged to about 5%, except beside narrow peaks and in dips. Those at the Fermi level are averaged over about 0.1 eV, so beside a steep edge they take in its tail.", "The rest of the states lies in shells that aren't named, such as most elements' outer s, or in no orbital, as between the atoms. Most metals' empty p shells aren't projected on, so their neighbours' counts and shares take in part of that weight.", "These states are calculated without spin–orbit coupling, which would split Sb 5p."], "values": {"filled_shells": {"V 3d": {"electrons_per_atom": 4.1, "centre_eV": -1.49, "lower_mark_eV": -4.1, "upper_mark_eV": -0.4}, "Sb 5s": {"electrons_per_atom": 1.4, "centre_eV": -10.92, "lower_mark_eV": -11.6, "upper_mark_eV": -8.9}, "Sb 5p": {"electrons_per_atom": 3.7, "centre_eV": -4.49, "lower_mark_eV": -6.0, "upper_mark_eV": -2.5}}, "states_at_the_fermi_level_per_eV_per_atom": 0.42, "mean_states_per_eV_per_atom_in_ranges_from_the_fermi_level": {"−1.5 to 0 eV": 1.22, "−0.3 to 0 eV": 0.72, "0 to 0.3 eV": 0.38, "0 to 1.5 eV": 0.72}, "shares_at_the_fermi_level_percent": {"V 3d": 95, "Sb 5p": 1, "the rest": 5}, "states_at_the_fermi_level_per_eV_per_atom_of_its_element": {"V 3d": 0.53, "Sb 5s": 0.002, "Sb 5p": 0.013}}, "structure": {"cell": {"a": 4.905}, "sites": [["V", "6c", 0.25, 0, 0.5], ["Sb", "2a", 0, 0, 0]], "relaxed_in": "r²SCAN", "starting_structure": "a measured one from the Crystallography Open Database"}, "ground_state": {"method": "r²SCAN", "program": "our DFT code", "energy_above_hull_meV_per_atom": 0, "magnetic_order": "none"}, "notes_on_the_results": {"notes": ["Within 1.5 eV of the Fermi level the density of states, per eV and atom and averaged over about 0.1 eV, is highest (1.73) at −0.45 eV. It stays above half of that from −1.03 to −0.23 eV. Within 1.5 eV of the Fermi level it is lowest (0.34) at +0.10 eV."]}, "run_times": {"this_property": ["Our DFT code, r²SCAN single point with density of states (8 atoms, 7×7×7 k-mesh, 14×14×14 k-mesh for the density of states): 9 s on 4 vCPUs (AMD EPYC)."]}}